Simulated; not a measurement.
{"formula": "Mg2Pd6B", "space_group": "Fm-3m", "property": "plasma frequency and Fermi velocity", "method": {"name": "r²SCAN", "program": "The DFT code and BoltzTraP2 26.3.1", "known_error": "In our tests on 28 metals, its plasma frequencies missed the measured ones by 13% in the median and were mostly too high, most of all in the magnets Fe and FeSn, at 1.7 and 2.6 times the measured."}, "notes": ["BoltzTraP2 interpolated the bands from 145 irreducible k-points. The sums over the Fermi surface are at 300 K, without spin–orbit coupling. The plasma frequency is Drude's, unscreened. All electrons are taken to have one mean free path λ, which isn't calculated. Correlations that make electrons heavier are left out."], "values": {"plasma_frequency_eV": 4.42, "rms_fermi_velocity_1e5_m_per_s": 6.65, "resistivity_times_mean_free_path_1e-16_ohm_m2": 17.3}, "structure": {"cell": {"a": 8.055}, "sites": [["Mg", "8c", 0.25, 0.25, 0.25], ["Pd", "24e", 0.2563, 0, 0], ["B", "4a", 0, 0, 0]], "relaxed_in": "r²SCAN", "starting_structure": "a calculated one from the Alexandria database"}, "ground_state": {"method": "r²SCAN", "program": "dft", "energy_above_hull_meV_per_atom": 0, "magnetic_order": "none"}, "notes_on_the_results": {"notes": ["On their own k-mesh, these sums have 0.25 states per eV and atom at the Fermi level."]}, "run_times": {"this_property": ["r²SCAN single point with band energies, 3 runs (9 atoms, 7×7×7 k-mesh): from 10 s (bands at 29 k-points) to 16 s (bands at 145 k-points) on 4 vCPUs (AMD EPYC), summing to 38 s.", "r²SCAN single point with band energies, 2 runs (9 atoms, 7×7×7 k-mesh, bands at 320 k-points): 11 to 14 s each on 16 vCPUs (AMD EPYC).", "BoltzTraP2, band interpolation and Boltzmann transport, 3 runs (9 atoms, 10 bands): from 13 s (29 irreducible k-points) to 14 s (72 irreducible k-points) on 4 vCPUs (Intel Xeon), summing to 40 s.", "Together these used 12 vCPU-minutes."]}}